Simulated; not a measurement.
{"formula": "Sr2CoCuP2", "space_group": "P-6m2", "property": "relaxed structure and formation energy", "method": {"name": "r²SCAN", "program": "dft", "known_error": "On magnetic metals in our tests, it missed measured formation enthalpies by 0.08 eV per atom and volumes by 2% on average. Its competing phases and elements may have used any of our builds. Put on one zero, their energies agreed within 0.13 meV per atom in nine of ten, but about one magnetic run in fifty ended in another state."}, "notes": ["A learned potential took the relaxation's first steps, and DFT finished it. No distortion of lower symmetry was looked for, except any that an order of spins or orbitals brings, so the crystal may be unstable against one.", "The hull is built from a list of measured and predicted phases of these elements, in the same method. Most of those were relaxed by a learned potential and then loosely by DFT, which in a few left the potential's cell as it was.", "In our tests the cohesive energies of 22 transition metals missed by 0.4 eV per atom on average, and a compound carries its elements' errors in proportion.", "A label such as P1 counts that element's sites, in the structure's order.", "Our list of phases has no other structure of this formula, so none was compared.", "r²SCAN puts the magnetic metals Cr, Fe and Co too low in energy beside many of their compounds, so one that has been made can seem unstable, most of all where that element is among its competing phases. In our tests, the formation energies of CoSb, Co₂P, Zr₂Co, HfCo₂, FeGe, FeSi and Cr₃Si lay about 0.1 to 0.2 eV per atom above measured ones, but those of Pt's alloys with Cr or Fe (CrPt₃, FePt, FePt₃ and Fe₃Pt) lay about as far below.", "r²SCAN can give a metal moments that are too large, or that the real one lacks, and can choose the wrong order."], "caution": "Some of these results are doubtful; see the notes after them.", "structure": {"cell": {"a": 4.074, "c": 8.673}, "sites": [["Sr", "2g", 0, 0, 0.2527], ["Co", "1c", "1/3", "2/3", 0], ["Cu", "1f", "2/3", "1/3", 0.5], ["P", "1d", "1/3", "2/3", 0.5], ["P", "1e", "2/3", "1/3", 0]], "relaxed_in": "r²SCAN", "before_relaxation": {"source": "a calculated one from the Open Quantum Materials Database", "space_group": "P-6m2", "cell": {"a": 3.975, "c": 8.846}, "sites": [["Sr", "2g", 0, 0, 0.2457], ["Co", "1c", "1/3", "2/3", 0], ["Cu", "1f", "2/3", "1/3", 0.5], ["P", "1d", "1/3", "2/3", 0.5], ["P", "1e", "2/3", "1/3", 0]]}}, "values": {"formation_energy_eV_per_atom": -0.834, "energy_above_hull_meV_per_atom": 84, "cohesive_energy_eV_per_atom": 4.0, "band_gap_eV": 0.0, "states_at_fermi_level_per_eV_per_atom": 0.05, "unenhanced_sommerfeld_coefficient_mJ_per_K2_per_mol_of_atoms": 0.12, "density_g_per_cm3": 4.79, "volume_Å3_per_atom": 20.78, "magnetic_order": "antiferromagnetic", "kind_of_order_is_decided_in_this_method": true, "net_moment_μB_per_formula_unit": 0.0, "dimensions_of_bonding": 3, "is_polar": false, "nearest_neighbours_Å": {"Co–P": 2.35, "Cu–P": 2.35, "Sr–Cu": 3.18}, "neighbours": {"Sr": "3 Cu at 3.18 Å, 6 P (3 at 3.18 and 3 at 3.22 Å) and 3 Co at 3.22 Å [SrP₆ octahedron, angles 79 to 101°]", "Co": "3 P at 2.35 Å and 6 Sr at 3.22 Å [CoP₃ trigonal plane]", "Cu": "3 P at 2.35 Å and 6 Sr at 3.18 Å [CuP₃ trigonal plane]", "P1": "3 Cu at 2.35 Å and 6 Sr at 3.18 Å [PCu₃Sr₆ tricapped trigonal prism]", "P2": "3 Co at 2.35 Å and 6 Sr at 3.22 Å [PCo₃Sr₆ tricapped trigonal prism]"}, "lowest_mixture_of_other_formulas": [{"formula": "SrCuP", "space_group": "P6_3/mmc", "share_of_atoms": 0.5, "formation_energy_eV_per_atom": -0.958, "structure_is_from": "the Materials Project"}, {"formula": "Sr5P4", "space_group": "Cmce", "share_of_atoms": 0.25, "formation_energy_eV_per_atom": -1.285, "structure_is_by_analogy": true}, {"formula": "SrCo2P2", "space_group": "I4/mmm", "share_of_atoms": 0.139, "formation_energy_eV_per_atom": -0.845, "structure_is_from": "the Materials Project"}, {"formula": "Co", "share_of_atoms": 0.111}], "energy_above_that_mixture_meV_per_atom": 84}, "notes_on_the_results": {"notes": ["The states at the Fermi level are averaged over about 0.1 eV. Its bands overlap so little that this average may be what gives it most of them, so they and the Sommerfeld coefficient are only rough.", "Through its 6 P, Sr shares faces with 2 Sr, edges with 6 Sr, 3 Co and 3 Cu, and corners with 12 Sr (Sr–P–Sr 137°), 3 Co and 3 Cu. Through its 3 P, Co shares edges with 6 Sr, and corners with 6 Sr and 6 Co (Co–P–Co 120°). Through its 3 P, Cu shares edges with 6 Sr, and corners with 6 Sr and 6 Cu (Cu–P–Cu 120°).", "The formation energy is relative to fcc Sr (ferromagnetic in r²SCAN, unlike the real metal; the moments lower that metal by about 8 meV per Sr atom), ferromagnetic fcc Co (lower in r²SCAN than its usual form), fcc Cu and black P (measured enthalpies usually start from red P or else from white P, which lies higher).", "In its magnetic order, a distortion strains the crystal by up to 0.2% and shifts atoms by up to 0.07 Å, which is averaged out in the structure that is given.", "Any gap is under 0.05 eV, as the valence and conduction bands touch or nearly do. They are at most 0.01 eV apart.", "Its bands, in r²SCAN, touch or overlap only slightly, and that functional can close a real gap."]}, "run_times": {"relaxation_and_ground_state": ["The learned potential PET-OMat, first guess at the structure, which DFT may not use (6 atoms): 7 s on 4 vCPUs (AMD EPYC).", "r²SCAN single point (6 atoms, 108 k-points, spin-polarised): 17 s on 4 vCPUs (AMD EPYC).", "r²SCAN relaxation, 8 runs (spin-polarised): from 11 s (6 atoms, 500 k-points, 5 steps) to 3.6 min (24 atoms, 100 k-points, 6 steps) on 16 vCPUs (AMD EPYC), summing to 11 min.", "r²SCAN single point, 8 runs: from 12 s (6 atoms, 500 k-points, light settings) to 35 s (12 atoms, 300 k-points, spin-polarised, light settings) on 4 vCPUs, summing to 2.9 min.", "r²SCAN single point, 9 runs (spin-polarised): from 22 s (12 atoms, 250 k-points, light settings) to 6.8 min (24 atoms, 384 k-points) on 16 vCPUs (AMD EPYC), summing to 18 min.", "r²SCAN single point with band energies, 2 runs (24 atoms, 384 k-points, spin-polarised): 1.9 min (bands at 15 k-points) and 2.8 min (bands at 96 k-points) on 16 vCPUs (AMD EPYC).", "Together these used 9.0 vCPU-hours."]}}